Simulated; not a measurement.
{"formula": "Dy3InS6", "space_group": "Pnnm", "property": "Bader charges", "method": {"name": "r²SCAN, with Bader's analysis of the density", "program": "our DFT code", "known_error": "In our tests on ten compounds of lanthanides with 4f in the core, our DFT code's charge on the lanthanide was 0.03 to 0.08 e higher than VASP's, and no other element's differed by more."}, "notes": ["Sites are numbered by element in the order of the structure's list, and are given only where an element's atoms differ by 0.05 e or more.", "A Bader charge is not an oxidation state: in a salt it's usually smaller, and in an alloy it also counts how the atoms share the space.", "Our own script averages the atoms' charges, and gives any maximum of the density on a bond between two like atoms of a non-metal or metalloid to those atoms.", "The remaining notes are on the crystal's structure and ground state.", "Dy is calculated as trivalent, with its 4f electrons held in the core, so their moment and levels are left out. Its PAW file is pslibrary's, regenerated with an added f projector that was set by agreement with VASP.", "The gap in r²SCAN is typically 20 to 30% too narrow, by our tests."], "structure": {"cell": {"a": 13.472, "b": 16.448, "c": 3.837}, "sites": [["Dy", "4g", 0.249, 0.107, 0], ["Dy", "4g", 0.3105, 0.854, 0], ["Dy", "4g", 0.4609, 0.2757, 0], ["In", "2a", 0, 0, 0], ["In", "2c", 0, 0.5, 0], ["S", "4g", 0.1125, 0.2538, 0], ["S", "4g", 0.1117, 0.8823, 0], ["S", "4g", 0.1821, 0.713, 0], ["S", "4g", 0.1922, 0.4794, 0], ["S", "4g", 0.4038, 0.5865, 0], ["S", "4g", 0.48, 0.1049, 0]], "relaxed_in": "r²SCAN", "starting_structure": "a calculated one from the Materials Project"}, "values": {"mean_charges_e": {"Dy": 1.96, "In": 1.44, "S": -1.22}, "charges_of_unlike_sites_e": {"S1": -1.29, "S2": -1.14, "S3": -1.28, "S4": -1.27, "S5": -1.2, "S6": -1.16}, "mean_basin_volumes_Å3": {"Dy": 15.5, "In": 14.7, "S": 25.2}}, "ground_state": {"method": "r²SCAN", "program": "our DFT code", "energy_above_hull_meV_per_atom": 5, "magnetic_order_without_4f_moments": "none"}, "notes_on_the_results": {"notes": ["The remaining notes are on the crystal's structure and ground state.", "The crystal's relaxation began in space group P2_12_12 with 40 atoms in the primitive cell, and ended within 0.03 Å of the higher symmetry of space group Pnnm."]}, "run_times": {"this_property": ["Our DFT code, r²SCAN single point with Bader charges (40 atoms, 60 k-points): 52 s on 16 vCPUs (AMD EPYC)."]}}